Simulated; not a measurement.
{"formula": "Li2Mg2(SO4)3", "space_group": "Pbcn", "property": "point defect", "of": {"defect": "Cl on O's site", "site": ["O", "8d", 0.0629, 0.4535, 0.6412]}, "method": {"name": "HSE06 supercell at one k-point, with the atoms held where r²SCAN left them after a search in PBEsol, and corrected for its size", "program": "VASP 6.6.1, with our DFT code for the band gap and the permittivities, and pydefect 0.10.1 for the correction", "known_error": "Twenty donors' levels were 0.13 eV from measured ones on average, but the eight deeper than 0.1 eV were 0.3 off and the worst 1.2; it binds localised holes less deeply than our study in r²SCAN, by up to 2 eV in the widest gaps."}, "notes": ["Only the nearest neighbours are listed, so longer bonds may be left out.", "The remaining notes are on the crystal's structure and ground state.", "The gap in r²SCAN is typically 20 to 30% too narrow, by our tests."], "caution": "Some of these results are doubtful; see the notes after them.", "values": {"host_band_gap_eV": 7.77, "stable_charges": [1, -1], "transition_levels": [{"charges": "+1/-1", "above_valence_band_eV": 3.5, "below_conduction_band_eV": 4.27}]}, "structure": {"cell": {"a": 12.143, "b": 8.56, "c": 8.707}, "sites": [["Li", "8d", 0.1808, 0.2146, 0.2233], ["Mg", "8d", 0.1106, 0.2542, 0.5417], ["S", "4c", 0, 0.4528, 0.25], ["S", "8d", 0.1484, 0.1049, 0.8953], ["O", "8d", 0.0353, 0.1483, 0.9305], ["O", "8d", 0.0629, 0.4535, 0.6412], ["O", "8d", 0.0786, 0.3491, 0.332], ["O", "8d", 0.16, 0.0672, 0.3925], ["O", "8d", 0.1819, 0.1671, 0.7432], ["O", "8d", 0.2226, 0.1697, 0.015]], "relaxed_in": "r²SCAN", "starting_structure": "a measured one from the Crystallography Open Database"}, "ground_state": {"method": "r²SCAN", "program": "our DFT code", "energy_above_hull_meV_per_atom": 0, "magnetic_order": "none"}, "notes_on_the_results": {"notes": ["Charges from +1 to −1 were calculated, in a supercell of 76 atoms whose images lie 8.6 Å apart. There, at one mean-value k-point, away from Γ, VASP relaxed twelve defect structures with PBEsol, and then, with r²SCAN, the best at each charge that the defect held. A relaxation stops, often at its first step in the second functional, once it is predicted to gain under 4 meV more in the first or 8 meV in the second, and that gain is counted. One that runs out of steps may have up to 50 meV left. The size correction (after Kumagai and Oba) uses a static permittivity of 5.2 to 5.5 by axis. Of three sites it is on the one that is lowest at a charge of +1, by 0.10 and 0.46 eV in PBEsol. Its other charges were started only there, and on another site its levels may differ. Of the six sites that O has, only three were calculated.", "VASP then ran HSE06 on three of the defect's structures and on the perfect cell, with the atoms held. Those are the states that were stable in r²SCAN or might become so, and the hybrid hasn't tested any other charge. The valence-band top is the perfect cell's highest level, moved by r²SCAN's step from its k-point to the true top, and the gap of 7.8 eV is HSE06's by our DFT code.", "As the Fermi level rises through the gap, the defect's charge goes from +1 to −1. (+1/−1) lies 3.50 eV above the valence-band top and 4.27 eV below the conduction-band bottom. It takes more than one electron at once (negative U), and there the charge 0 lies 0.49 eV higher.", "Counting from the valence-band top, the study from r²SCAN's energies, in the same gap, has (+1/0) unsettled at 2.80 eV; (0/−1) at 3.95 eV. That study's energy at a charge of 0 isn't plain r²SCAN's, whose self-interaction tends to spread a carrier. The trapped hole's energy is taken from its orbital, as calculated in the same structure without that carrier.", "At a charge of +1, it has 1 S at 2.04 Å and 1 Mg at 2.54 Å, where O had 1 S at 1.46 Å and 1 Mg at 2.00 Å, and lies 0.8 Å off the site. At a charge of −1, it has 1 Mg at 2.28 Å and 1 Li at 2.34 Å, where O had 1 S at 1.46 Å and 1 Mg at 2.00 Å (of which 1 S is now 3.40 Å away), and lies 1.2 Å off the site, and one S atom has moved 1.1 Å away from the defect's site.", "At a charge of +1, HSE06 leaves a force of 0.7 eV/Å, net of any in the perfect cell, on an atom, so that state might gain up to some tenths of an eV by relaxing. With self-interaction taken out, the study in r²SCAN traps a hole 3.95 eV from the valence-band top, at a charge of 0. Methods can differ by half an eV or more on such a carrier, even on one structure.", "HSE06 often makes so wide a gap too narrow, by a few tenths of an eV or, in the widest, by over 2 eV, so levels may lie further from one edge or both than is given, and one just inside the true gap may be missed."]}, "run_times": {"this_property": ["Our DFT code, r²SCAN single point (76 atoms, 18 k-points): 9 s on 16 vCPUs (AMD EPYC).", "Our DFT code, HSE06 single point (76 atoms, 8 k-points): 5.8 min on 32 vCPUs (Intel Xeon).", "Our DFT code, r²SCAN single point with band energies (76 atoms, 24 k-points, bands at 4 k-points): 12 s on 16 vCPUs (AMD EPYC).", "Our DFT code, r²SCAN DFPT Γ-point phonons, permittivity and Born charges with their ground state (76 atoms, 18 k-points, further k-points of its own for the field's response): 9.7 min on 16 vCPUs (Intel Xeon).", "pydefect, finite-size charge corrections, 19 runs: 2 to 3 s each on 4 vCPUs (AMD EPYC), summing to 51 s.", "Its runs, timed or not, include those on the perfect crystal, and the semilocal search for the defect's structures."]}}